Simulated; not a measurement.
{"material": "amorphous C₅₁H₃₅Si₁₄ at 2.189 g/cm³", "family": "covalent amorphous films", "design": {"base": "C", "second": "Si", "second_percent": 14, "third": "H", "third_percent": 35, "fourth": null, "fourth_percent": 0, "packing": 90}, "nominal_atomic_percent": {"C": 51.0, "H": 35.0, "Si": 14.0}, "method": "One cell of this glass, which learned potentials quenched from the melt and DFT then relaxed. One cell's values scatter about the glass's. Springs hindered gas molecules from forming while it was hot, and where there is Si they also hinder any O from bonding to C or H. The density is an input. So fast a quench leaves far more dangling bonds than a real film has, and the composition may really crystallise or unmix. VASP then calculated the cells in r²SCAN+rVV10 at one k-point, without spin. A cell counts as relaxed if no force is over 0.15 eV/Å. A learned potential proposes how the ions follow a strain or a field, and directions in which it slides are pinned. That can leave one cell's modulus a fifth too high. The moduli are Voigt's averages, an upper bound. Neighbours are counted within 0.4 Å of the sum of their covalent radii but not across four-membered rings, and their means are over the atoms other than hydrogen. The mean bond length averages each kind of bond's median, and leaves out bonds to hydrogen. The formation energy is from the elements' crystals and molecules, whose runs had their own cutoff and k-meshes, with no correction. The electrons' responses are plain r²SCAN's. The spectrum is of independent electrons on a finer mesh, with the empty bands raised by HSE06's shift. The index is at 633 nm, from ε∞ in a finite field, with that spectrum's dispersion. A defect's absorption can pull a cell's index below √ε∞.", "check_against_measurements": {"summary": "Against measurements on deposited films, at their measured densities, this method's mean error, and its root-mean-square error in a change, were: Young's modulus 15% high and 31% (9 cases, and 4 with no value); index 31% high and 76% (10 cases, and 7 with no value); dielectric constant κ 4% low and 23% (13 cases, and 1 with no value). Over amorphous materials of all sorts, they were 1% high and 2% for 50 bond lengths, and 1% high and 13% for 53 coordination numbers. The index did no better than predicting no change. No formation energy or thermal conductivity was compared.", "properties": {"Young's modulus": {"bar": "missed, with an error in a change of 31%, against a bar of 22% and 143% for predicting no change", "least_change_taken_as_resolved": "37%"}, "dielectric constant κ": {"bar": "missed, with an error in a change of 23%, against a bar of 15% and 40% for predicting no change", "least_change_taken_as_resolved": "27%"}, "mean bond length": {"bar": "missed, with an error in a change of 2.7% among films, against a bar of 2% and 22% for predicting no change", "least_change_taken_as_resolved": "4%"}, "mean coordination number": {"bar": "missed, with an error in a change of 13% (15% among films), against a bar of 10% and 69% for predicting no change", "least_change_taken_as_resolved": "17%"}}, "failed": {"refractive index": "an error in a change of 76%, against a bar of 3.5% and 18% for predicting no change"}}, "atoms_in_the_cell": {"C": 67, "H": 46, "Si": 18}, "density_g_per_cm3": 2.189, "youngs_modulus_gpa": 139.624, "mean_coordination": 3.647, "mean_bond_length_angstrom": 1.71, "formation_energy_ev_per_atom": 0.227, "pressure_gpa": 7.898, "bulk_modulus_gpa": 109.409, "shear_modulus_gpa": 54.231, "hse06_gap_between_levels_at_gamma_ev": 0.724, "failures": ["It gave no response to a field. Its ε∞ was very uneven or far too large, as a level in the gap can make it, and is left out."], "structure_from_the_learned_potential": {"cubic_cell_side_angstrom": 10.096, "positions_angstrom": {"C": [[4.724, 3.811, 0.268], [4.895, 8.08, 5.595], [5.869, 8.399, 4.655], [5.57, 5.768, 1.495], [0.273, 9.308, 9.759], [2.486, 7.304, 5.906], [4.075, 7.183, 7.872], [8.552, 5.785, 8.669], [2.79, 6.81, 7.165], [3.812, 3.143, 7.125], [5.862, 3.102, 8.275], [1.144, 7.637, 1.675], [8.279, 0.171, 8.187], [3.579, 1.319, 4.744], [1.261, 7.034, 5.224], [1.218, 4.931, 3.061], [1.35, 0.338, 9.62], [2.112, 5.33, 9.137], [0.315, 1.799, 4.274], [4.081, 9.31, 9.477], [0.019, 9.745, 2.06], [5.042, 1.157, 5.07], [9.361, 0.885, 1.712], [8.836, 6.335, 10.013], [7.271, 5.559, 8.294], [3.613, 7.931, 9.169], [6.453, 6.055, 0.482], [1.559, 3.589, 2.474], [4.71, 9.352, 0.692], [2.262, 0.303, 8.344], [6.1, 8.868, 7.779], [6.763, 3.191, 7.062], [0.583, 5.791, 7.221], [3.421, 2.133, 1.586], [2.386, 3.151, 6.753], [4.269, 1.62, 9.24], [10.083, 9.839, 5.792], [5.611, 4.135, 9.34], [4.703, 4.647, 1.434], [9.691, 5.021, 8.052], [5.569, 8.853, 3.342], [4.031, 5.066, 3.814], [3.208, 8.333, 3.881], [4.543, 2.489, 8.038], [3.769, 2.64, 0.192], [4.194, 8.761, 2.977], [3.885, 4.348, 2.531], [3.598, 0.34, 8.942], [2.884, 3.328, 2.3], [6.436, 9.495, 2.371], [0.411, 8.805, 1.104], [9.044, 1.134, 0.261], [1.819, 6.048, 7.844], [7.622, 6.981, 0.627], [3.817, 9.04, 1.677], [0.327, 9.529, 3.4], [7.58, 9.078, 7.459], [3.546, 7.992, 5.167], [0.313, 6.216, 5.893], [8.918, 9.95, 9.576], [6.36, 5.324, 9.382], [5.992, 9.676, 1.076], [8.309, 0.53, 4.33], [9.525, 5.223, 0.724], [9.854, 0.342, 4.42], [5.264, 7.776, 7.025], [7.87, 1.677, 5.182]], "H": [[2.963, 1.075, 5.605], [7.399, 7.923, 0.136], [6.945, 1.95, 2.435], [1.384, 1.821, 4.43], [5.593, 9.824, 7.68], [5.192, 0.403, 5.839], [3.257, 4.799, 4.529], [0.901, 4.806, 4.095], [5.251, 1.329, 9.617], [4.356, 3.933, 6.606], [7.683, 9.233, 6.393], [8.121, 1.733, 0.237], [5.493, 6.449, 2.329], [4.316, 1.748, 2.076], [5.531, 0.748, 4.187], [2.093, 9.474, 7.79], [4.034, 6.154, 3.718], [2.818, 3.027, 9.898], [6.642, 0.045, 0.344], [8.265, 8.321, 3.343], [9.58, 7.123, 9.872], [3.002, 4.717, 8.989], [2.68, 1.342, 1.557], [3.278, 0.654, 3.942], [2.003, 0.233, 0.375], [2.774, 8.992, 1.436], [3.341, 2.325, 4.414], [7.864, 9.714, 4.708], [2.386, 5.988, 9.959], [7.657, 1.222, 6.162], [6.041, 8.602, 8.829], [9.593, 8.868, 5.84], [1.056, 9.663, 5.938], [2.523, 7.929, 9.166], [2.26, 3.156, 5.671], [2.05, 7.322, 1.159], [7.486, 3.353, 0.834], [5.973, 6.942, 6.948], [4.474, 6.238, 8.252], [8.249, 9.275, 0.003], [3.922, 7.303, 10.002], [6.896, 8.311, 4.967], [0.458, 8.541, 9.004], [8.155, 8.171, 7.685], [2.129, 5.517, 3.127], [1.965, 4.103, 7.059]], "Si": [[8.914, 5.245, 5.222], [0.557, 4.381, 9.638], [1.398, 8.075, 3.571], [9.58, 0.976, 7.073], [1.47, 1.794, 7.584], [0.134, 6.142, 2.124], [8.828, 3.412, 7.568], [6.22, 2.531, 5.368], [9.327, 2.872, 5.332], [8.502, 3.974, 1.706], [5.717, 4.632, 4.576], [8.212, 7.16, 2.47], [0.023, 2.474, 2.518], [0.429, 2.052, 9.621], [7.399, 1.959, 8.462], [7.531, 5.235, 3.368], [6.997, 5.025, 6.545], [7.72, 0.702, 2.647]]}}, "structure_relaxed_by_dft": {"cubic_cell_side_angstrom": 10.096, "positions_angstrom": {"C": [[4.679, 3.82, 0.283], [4.946, 8.069, 5.586], [5.919, 8.351, 4.627], [5.54, 5.763, 1.502], [0.247, 9.295, 9.717], [2.533, 7.31, 5.903], [4.124, 7.187, 7.869], [8.58, 5.868, 8.666], [2.831, 6.835, 7.172], [3.784, 3.099, 7.12], [5.838, 3.09, 8.294], [1.195, 7.612, 1.66], [8.271, 0.262, 8.148], [3.538, 1.301, 4.733], [1.316, 7.02, 5.206], [1.158, 4.899, 3.106], [1.345, 0.294, 9.582], [2.132, 5.335, 9.151], [0.3, 1.776, 4.306], [4.094, 9.313, 9.468], [0.047, 9.734, 2.017], [5.014, 1.131, 4.988], [9.375, 0.874, 1.693], [8.818, 6.358, 10.039], [7.299, 5.508, 8.341], [3.671, 7.913, 9.179], [6.432, 6.039, 0.499], [1.529, 3.562, 2.517], [4.722, 9.38, 0.683], [2.265, 0.288, 8.299], [6.109, 8.925, 7.761], [6.695, 3.179, 7.037], [0.63, 5.844, 7.234], [3.381, 2.13, 1.608], [2.348, 3.142, 6.744], [4.227, 1.626, 9.279], [0.001, 9.733, 5.747], [5.573, 4.129, 9.352], [4.665, 4.649, 1.451], [9.717, 5.106, 8.055], [5.612, 8.827, 3.317], [4.007, 5.075, 3.842], [3.25, 8.336, 3.876], [4.513, 2.476, 8.064], [3.71, 2.642, 0.213], [4.227, 8.777, 2.968], [3.854, 4.35, 2.558], [3.583, 0.332, 8.943], [2.851, 3.325, 2.331], [6.477, 9.475, 2.345], [0.368, 8.777, 1.066], [9.05, 1.142, 0.243], [1.862, 6.08, 7.859], [7.6, 6.967, 0.655], [3.827, 9.109, 1.682], [0.363, 9.539, 3.37], [7.574, 9.165, 7.412], [3.593, 8.001, 5.164], [0.356, 6.239, 5.897], [8.909, 9.975, 9.537], [6.362, 5.297, 9.399], [6.015, 9.674, 1.058], [8.313, 0.513, 4.326], [9.492, 5.198, 0.733], [9.857, 0.314, 4.403], [5.316, 7.789, 7.025], [7.853, 1.649, 5.193]], "H": [[2.956, 1.034, 5.617], [7.373, 7.931, 0.199], [6.956, 1.944, 2.469], [1.373, 1.828, 4.439], [5.583, 9.875, 7.649], [5.197, 0.337, 5.713], [3.257, 4.787, 4.581], [0.758, 4.763, 4.112], [5.208, 1.352, 9.666], [4.355, 3.841, 6.551], [7.644, 9.32, 6.339], [8.128, 1.759, 0.219], [5.51, 6.415, 2.365], [4.284, 1.743, 2.095], [5.472, 0.771, 4.065], [2.12, 9.469, 7.714], [3.967, 6.167, 3.752], [2.753, 3.027, 9.914], [6.649, 0.077, 0.331], [8.3, 8.329, 3.355], [9.56, 7.159, 9.967], [3.003, 4.692, 8.997], [2.635, 1.333, 1.584], [3.194, 0.649, 3.932], [1.993, 0.186, 0.341], [2.775, 9.112, 1.458], [3.299, 2.321, 4.436], [7.85, 9.692, 4.676], [2.42, 5.975, 9.985], [7.627, 1.207, 6.178], [6.069, 8.678, 8.824], [9.594, 8.765, 5.751], [1.073, 9.547, 5.887], [2.58, 7.877, 9.22], [2.225, 3.155, 5.662], [2.161, 7.386, 1.21], [7.406, 3.364, 0.933], [6.056, 6.972, 6.974], [4.517, 6.233, 8.239], [8.218, 9.289, 10.021], [4.03, 7.304, 10.008], [6.951, 8.217, 4.92], [0.411, 8.518, 8.956], [8.171, 8.263, 7.62], [2.075, 5.465, 3.26], [1.948, 4.103, 7.067]], "Si": [[8.924, 5.238, 5.295], [0.545, 4.417, 9.639], [1.435, 8.095, 3.538], [9.625, 0.889, 6.984], [1.44, 1.796, 7.605], [0.186, 6.136, 2.09], [8.846, 3.538, 7.575], [6.179, 2.506, 5.349], [9.324, 2.839, 5.394], [8.474, 3.982, 1.75], [5.702, 4.653, 4.578], [8.262, 7.181, 2.459], [0.009, 2.451, 2.544], [0.466, 2.074, 9.643], [7.441, 2.041, 8.473], [7.573, 5.278, 3.433], [6.972, 5.016, 6.584], [7.743, 0.69, 2.636]]}}, "run_times": ["melt and quenches on learned NEPs in LAMMPS, and an anneal on PET-MAD-S 1.6, 6 runs (131 to 132 atoms): 6,680 to 7,736 s each on 4 vCPUs (AMD EPYC).", "r²SCAN+rVV10 relaxation in VASP, 5 runs (131 to 132 atoms): 404 to 1,200 s each on 16 vCPUs (AMD EPYC, Intel Xeon).", "r²SCAN response to a field in VASP, with no result, 2 runs: 46 to 5,600 s each on 16 vCPUs (AMD EPYC, Intel Xeon).", "r²SCAN+rVV10 elastic constants in VASP, 5 runs (131 to 132 atoms): 619 to 1,639 s each on 16 vCPUs (AMD EPYC, Intel Xeon).", "HSE06 levels in VASP, 4 runs (131 to 132 atoms): 73 to 608 s each on 16 vCPUs (AMD EPYC, Intel Xeon).", "r²SCAN optical spectrum in VASP, 4 runs (131 to 132 atoms): 250 to 465 s each on 16 vCPUs (AMD EPYC, Intel Xeon).", "r²SCAN response to a field in VASP, 2 runs (131 to 132 atoms): 1,689 to 1,692 s each on 16 vCPUs (AMD EPYC).", "r²SCAN+rVV10 force constants in VASP, 2 runs (131 to 132 atoms): 493 to 713 s each on 16 vCPUs (AMD EPYC, Intel Xeon)."]}